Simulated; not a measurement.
{"formula": "BaSr2Au4", "space_group": "I-42d", "property": "relaxed structure and formation energy", "method": {"name": "r²SCAN", "program": "our DFT code", "known_error": "On alloys and other crystals with few anions or none in our tests, it missed measured formation enthalpies by 0.05 eV per atom and volumes by 1.5% on average. Its competing phases and elements may have used any of our builds. Put on one zero, their energies agreed within 0.13 meV per atom in nine of ten, but about one magnetic run in fifty ended in another state."}, "notes": ["A learned potential took the relaxation's first steps, and DFT finished it. No distortion of lower symmetry was looked for, except any that an order of spins or orbitals brings, so the crystal may be unstable against one.", "The values with spin–orbit coupling rest on a further run, with no atom moved. All the others leave it out. In our tests on six compounds, our DFT code and VASP differed by 0.01 eV per atom on average in the coupling's effect on the formation energy.", "The hull is built from a list of measured and predicted phases of these elements, in the same method. Most of those were relaxed by a learned potential and then loosely by DFT, which in a few left the potential's cell as it was.", "In our tests the cohesive energies of 22 transition metals missed by 0.4 eV per atom on average, and a compound carries its elements' errors in proportion.", "The states at the Fermi level are averaged over about 0.1 eV.", "The formation energy is relative to bcc Ba, fcc Sr (ferromagnetic in r²SCAN, unlike the real metal; the moments lower that metal by about 8 meV per Sr atom) and fcc Au."], "values": {"formation_energy_eV_per_atom": -0.758, "energy_above_hull_meV_per_atom": 70, "cohesive_energy_eV_per_atom": 3.52, "band_gap_eV": 0.0, "states_at_fermi_level_per_eV_per_atom": 0.4, "unenhanced_sommerfeld_coefficient_mJ_per_K2_per_mol_of_atoms": 0.95, "density_g_per_cm3": 8.8, "volume_Å3_per_atom": 29.66, "magnetic_order": "none", "formation_energy_with_spin_orbit_eV_per_atom": -0.728, "band_gap_with_spin_orbit_eV": 0.0, "states_at_fermi_level_with_spin_orbit_per_eV_per_atom": 0.43, "dimensions_of_bonding": 3, "is_polar": false, "nearest_neighbours_Å": {"Sr–Au": 3.14, "Ba–Au": 3.38}, "neighbours": {"Ba": "8 Au (4 at 3.38 and 4 at 3.44 Å)", "Sr": "8 Au (2 at 3.14, 2 at 3.20 and 4 at 3.22 Å)", "Au": "4 Sr (1 at 3.14, 1 at 3.20 and 2 at 3.22 Å), 2 Au at 3.18 and 3.24 Å and 2 Ba at 3.38 and 3.44 Å"}, "lowest_mixture_of_other_formulas": [{"formula": "BaSrAu3", "space_group": "Cmcm", "share_of_atoms": 0.714, "formation_energy_eV_per_atom": -0.818, "structure_is_from": "Alexandria"}, {"formula": "SrAu", "space_group": "P2_1/m", "share_of_atoms": 0.286, "formation_energy_eV_per_atom": -0.822, "structure_is_from": "the Materials Project"}], "energy_above_that_mixture_meV_per_atom": 62}, "structure": {"cell": {"a": 9.295, "c": 9.611}, "sites": [["Ba", "4a", 0, 0, 0], ["Sr", "8d", 0.3565, 0.25, 0.125], ["Au", "16e", 0.0893, 0.1462, 0.3099]], "relaxed_in": "r²SCAN", "before_relaxation": {"source": "a calculated one from the Alexandria database", "space_group": "I-42d", "cell": {"a": 9.387, "c": 9.717}, "sites": [["Ba", "4a", 0, 0, 0], ["Sr", "8d", 0.3596, 0.25, 0.125], ["Au", "16e", 0.0901, 0.1493, 0.3084]]}}, "notes_on_the_results": {"notes": ["The crystal lies 70 meV per atom above another structure of this formula, one built by analogy with a form of BaSr₂Ag₄, in space group Immm. That structure has a formation energy of −0.827 eV per atom and 29.2 Å³ per atom, and is listed with 7 atoms in its primitive cell. On its own mesh of k-points, that structure's gap is zero in r²SCAN.", "No lower state came from starting with parallel spins."]}, "run_times": {"relaxation_and_ground_state": ["The learned potential PET-MAD, first guess at the structure, which DFT may not use (14 atoms): 22 s on 4 vCPUs (Intel Xeon).", "Our DFT code, r²SCAN single point, 3 runs (14 atoms): from 24 s (5×5×5 k-mesh, light settings) to 65 s (3×3×3 k-mesh, spin-polarised) on 4 vCPUs (Intel Xeon), summing to 2.4 min.", "Our DFT code, r²SCAN single point, 2 runs (14 atoms, 5×5×5 k-mesh, spin-polarised, light settings): 16 to 17 s each on 16 vCPUs (Intel Xeon).", "Our DFT code, r²SCAN relaxation (14 atoms, 5×5×5 k-mesh, 4 steps): 21 s on 16 vCPUs (Intel Xeon).", "Our DFT code, r²SCAN single point with band energies (14 atoms, 5×5×5 k-mesh, bands at 59 k-points): 35 s on 16 vCPUs (Intel Xeon).", "Our DFT code, r²SCAN single point with density of states (14 atoms, 75 k-points, 600-point k-mesh for the density of states): 33 s on 16 vCPUs (Intel Xeon).", "Our DFT code, r²SCAN+SOC single point with density of states (14 atoms, 75 k-points, 600-point k-mesh for the density of states): 71 s on 16 vCPUs (Intel Xeon).", "Together these used 62 vCPU-minutes."]}}